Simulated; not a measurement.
{"formula": "Sr3Sc2O6", "space_group": "I4/mmm", "property": "dielectric response", "method": {"name": "r²SCAN perturbation theory, at 0 K", "program": "dft", "known_error": "In our tests against measurements, in r²SCAN, electronic permittivities under 5, in transition metals' compounds, were typically 10% off (4 crystals), and static ones from 20 to 40 were 16% off (20, mostly measured at room temperature)."}, "notes": ["The indices and the reflectance, at normal incidence, hold well below the gap and above the vibrations, and the polarisability is by Clausius and Mossotti's relation. A single permittivity is a mean over directions, and the single index and the reflectance follow from the mean electronic permittivity. The principal indices are listed lowest first, and the birefringence is their spread.", "Tensors have x along a and y in the plane of a and b, and a Born tensor is that of the atom at its site's listed position, with a row for each direction of the field. An element's sites are numbered in the structure's order.", "The listed frequencies are harmonic, at Γ and transverse, with each degenerate set given once. Stability away from Γ wasn't calculated.", "The remaining notes are on the crystal's structure and ground state.", "The gap in r²SCAN is typically 20 to 30% too narrow, by our tests."], "values": {"static_permittivity": 24.8, "electronic_permittivity": 3.74, "ionic_permittivity": 21.1, "refractive_index": 1.93, "principal_refractive_indices": [1.927, 1.936, 1.936], "birefringence": 0.009, "reflectance_below_the_gap": 0.101, "electronic_polarisability_Å3_per_formula_unit": 18.8, "static_permittivity_tensor": [[30.4, 0, 0], [0, 30.4, 0], [0, 0, 13.6]], "electronic_permittivity_tensor": [[3.75, 0, 0], [0, 3.75, 0], [0, 0, 3.71]], "born_charges_e": [{"site": "Sr1", "mean": 2.48, "tensor": [[2.21, 0, 0], [0, 2.21, 0], [0, 0, 3.02]]}, {"site": "Sr2", "mean": 2.39, "tensor": [[2.27, 0, 0], [0, 2.27, 0], [0, 0, 2.65]]}, {"site": "Sc", "mean": 3.5, "tensor": [[3.98, 0, 0], [0, 3.98, 0], [0, 0, 2.55]]}, {"site": "O1", "mean": -2.2, "tensor": [[-1.76, 0, 0], [0, -1.76, 0], [0, 0, -3.08]]}, {"site": "O2", "mean": -2.47, "tensor": [[-3.53, 0, 0], [0, -2.07, 0], [0, 0, -1.81]]}], "infrared_active_frequencies_cm-1": [80, 139, 158, 196, 215, 314, 400, 532, 643], "permittivity_that_each_adds": [11.7, 1.84, 1.83, 0.77, 0.48, 2.82, 0.43, 0.9, 0.27], "other_optical_frequencies_cm-1": [69, 130, 173, 182, 205, 232, 253, 320, 440, 528, 681], "highest_polar_longitudinal_frequency_cm-1": 732}, "structure": {"cell": {"a": 4.056, "c": 20.066}, "sites": [["Sr", "2a", 0, 0, 0], ["Sr", "4e", 0, 0, 0.1811], ["Sc", "4e", 0, 0, 0.3986], ["O", "4e", 0, 0, 0.3013], ["O", "8g", 0, 0.5, 0.0826]], "relaxed_in": "r²SCAN", "starting_structure": "a calculated one, made by putting other elements into a structure from the Materials Project or the Crystallography Open Database and relaxing it with the learned potential PET-OMat"}, "ground_state": {"method": "r²SCAN", "program": "dft", "energy_above_hull_meV_per_atom": 35, "magnetic_order": "none"}, "notes_on_the_results": {"notes": ["Of the 21.1 that the ions add to the mean permittivity, 11.7 comes from the vibration at 80 cm⁻¹ (kinetic energy 67% Sr and 30% O), 2.82 from that at 314 cm⁻¹ (54% O and 45% Sc) and 1.84 from that at 139 cm⁻¹ (52% Sr and 46% O). The polar vibrations' mean frequency, weighted by what each adds and taken over inverse squares, is 101 cm⁻¹.", "The lowest optical vibration's kinetic energy is 89% Sr, and the highest one's 77% O and 23% Sc.", "The structure's symmetry forbids piezoelectricity."]}, "run_times": {"this_property": ["r²SCAN DFPT Γ-point phonons, permittivity and Born charges with their ground state (11 atoms, 64 k-points, further k-points of its own for the field's response): 15 s on 16 vCPUs (AMD EPYC)."]}}